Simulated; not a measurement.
{"fragment": "AlBr2Cl", "formula": "AlBr2Cl", "face": "Al₃Ti(110)", "about": "Part of a network of reactions for the thermal atomic layer deposition of Al3Ti on itself. The slab was cut from the crystal at rev-vdW-DF2's lattice (a = 3.833, c = 8.610 Å), and is 8.1 Å thick, with its lowest 57% of atoms held and Al outermost. In rev-vdW-DF2 it had the lowest surface energy of 23 endings of 9 low-index faces that aren't polar, each in its smallest cell, at chemical potentials midway between those of the film's equilibria with its two neighbouring solids. In rev-vdW-DF2's tests of this slab with Cl, CO and an adatom, a finer k-mesh than the energies' moved an energy of adsorption by up to 0.03 eV (1.9%), a wider cell (where the site was the same) by 0.007 eV (0.5%), and more held layers by 0.07 eV (4.5%), where the percentages are of those energies' mean size.", "method": "Plane-wave PAW DFT. rev-vdW-DF2 made the structures and vibrations, from starts that learned potentials proposed, and r²SCAN+rVV10, optB88-vdW and RPBE are single points on those structures. optB88-vdW is close kin to rev-vdW-DF2, so their agreement shows little, and RPBE has no dispersion, so it binds large fragments too weakly. A star marks what is adsorbed. Each fragment is alone in its cell on a clean face, where a film that grows is crowded and rough. Energies are electronic, with no zero-point energy unless they say so. The slab is Al66Ti18, with its lowest 48 atoms held, in a cell of 1.40 nm² by 25 Å, with a dipole correction. Its k-mesh is 2×2 shifted for structures and 3×3 shifted for energies, which are extrapolated from a Gaussian smearing of 0.2 eV. Each energy had a search for lower electronic states. rev-vdW-DF2's also tested for a magnet, and the other methods have spin only where it found one. Free molecules and solids were relaxed in rev-vdW-DF2 too, in cells and meshes of their own, and each method has one cutoff for them and the slab. Atoms count as bonded within 1.22 times the sum of their covalent radii plus 0.1 Å, and hollows of different stacking aren't told apart. Wavenumbers are with the slab held still, so by the reduced mass the stretch of a bond to one of its atoms is too low, by up to about half where that atom is much the lighter.", "search": "The learned potential PET-MAD relaxed 112 starts, which were made by docking it at random sites. It then tried 64 changes to the lowest. Another learned potential relaxed 144 more starts. DFT relaxed 5 of the proposed structures.", "known_errors": ["Against 9 binding energies of H, O and small molecules on Ru, Rh and Ir, derived from measurements, the mean absolute error was 0.33 eV (29% of the mean size) in rev-vdW-DF2, 0.49 (43%) in r²SCAN+rVV10, 0.33 (29%) in optB88-vdW and 0.29 (25%) in RPBE. In rev-vdW-DF2, all of them were too strong. RPBE's error is mostly that of NH₃ and two alkanes, which it binds too weakly or not at all. In rev-vdW-DF2, 7 differences between them of over 0.2 eV (0.61 on average) were 25% off, and 100% had the right sign. So rev-vdW-DF2 missed our pass mark (0.2 eV and 25%, with differences under 50% off and 85% right in sign). Trends between faces are barely tested. No measured case had a halogen, a precursor or a large ligand, or was on Mo or a compound.", "In all 26 whole reactions that were checked against tabulated enthalpies (of metal halides, carbonyls and RuO₄), all four methods put the way from the gaseous precursor to the film too far uphill, by a mean 1.6 to 1.9 eV a molecule (47% to 57% of the mean size). Their spread doesn't show this error, and how it's shared among the steps is unknown.", "A random 75 early fragments were searched again, about three times as hard and from another seed. In rev-vdW-DF2 that found a state over 0.1 eV lower (3% of a mean formation energy) in 6 of them, by at most 0.8 eV. The larger ones among them had had about 50 to 65 starts on PET-MAD, where later ones have 112."], "first_starts_that_became_something_else_on_PET-MAD": {"AlBrCl* + Br*": 8, "AlBr2* + Cl*": 2}, "adsorption_energy_eV": {"reaction": "AlBr2Cl(g) → AlBr2Cl*", "rev-vdW-DF2": -2.16, "r²SCAN+rVV10": -2.23, "optB88-vdW": -2.14, "RPBE": -1.26, "range": "0.97 eV, 50% of their mean size (0.09 eV without RPBE)", "signs": "agree"}, "formation_energy_eV": {"reaction": "Al(solid) + 2 HBr(g) + HCl(g) → AlBr2Cl* + 1.5 H2(g)", "rev-vdW-DF2": -5.15, "r²SCAN+rVV10": -5.35, "optB88-vdW": -5.41, "RPBE": -4.16, "range": "1.25 eV, 25% of their mean size (0.26 eV without RPBE)", "signs": "agree"}, "desorption": {"about": "Whole, by detailed balance with an ideal gas, assuming that every collision sticks with no barrier, on 15 sites a nm². It may react sooner. The adsorbate's atoms vibrate harmonically on a rigid slab, with imaginary modes and those under 50 cm⁻¹ raised to that, which understates the entropy of what is loosely bound.", "°C": [200, 300, 400], "rev-vdW-DF2_zero_point_change_on_adsorbing_eV": 0.0, "free_energy_of_adsorption_at_10_Pa_eV": {"rev-vdW-DF2": [-0.83, -0.57, -0.31], "r²SCAN+rVV10": [-0.9, -0.64, -0.38], "optB88-vdW": [-0.81, -0.55, -0.29], "RPBE": [0.07, 0.34, 0.6]}, "log10_rate_constant_per_s": {"rev-vdW-DF2": [-5.1, -1.3, 1.4], "r²SCAN+rVV10": [-5.9, -1.9, 0.8], "optB88-vdW": [-4.9, -1.1, 1.5], "RPBE": [4.5, 6.7, 8.1], "range": [10.4, 8.6, 7.3], "range_without_RPBE": [1.0, 0.8, 0.7]}}, "in_rev-vdW-DF2": {"bonded": "Al to 4 Al and 1 Ti; Br to 1 Al; Cl to 1 Al", "bonds_to_the_slab_Å": {"Al1–Ti(s)": [2.72], "Al1–Al(s)": [2.92, 2.94, 2.96, 2.98], "Br3–Al(s)": [2.54], "Cl4–Al(s)": [2.36]}, "own_bonds_Å": {"Al1–Br2": 2.35, "Al1–Br3": 2.55, "Al1–Cl4": 2.38}, "bader_charge_e": -1.21, "bader_charges_e": {"Al1": 1.22, "Br2": -0.77, "Br3": -0.8, "Cl4": -0.87}, "work_function_eV": {"clean": 4.3, "with_it": 4.85}, "d_band_centre_of_the_bonded_atoms_when_clean_eV": 1.23, "largest_move_of_a_slab_atom_Å": 0.12, "wavenumbers_cm-1": "17 38 44 66 97 101 122 153 173 257 294 349", "poses_and_their_eV_above_it_on_the_structures_mesh": [["Al to 4 Al and 1 Ti; Br to 1 Al; Cl to 1 Al", 0.0], ["Al to 4 Al and 1 Ti; Br to 1 Al (×2)", 0.01], ["Al to 4 Al and 1 Ti; Br to 1 Al (×2); Cl to 1 Al", 0.04]], "structure_Å": "Al1 0.00 0.00 1.47; Br2 1.87 -0.21 2.88; Br3 -1.25 1.90 2.62; Cl4 -1.36 -1.71 2.43; Ti(s) -0.03 0.03 -1.25; Al(s) 1.35 2.17 -0.06; Al(s) -1.44 -2.14 0.11; Al(s) -1.43 2.20 0.10; Al(s) 1.35 -2.12 -0.06"}, "run_times": ["a search for a fragment's poses with the learned potential PET-MAD (88 atoms): 355 s on 16 vCPUs (AMD EPYC).", "relaxations with a learned potential, and not DFT (88 atoms): 20 s on one shared H100.", "rev-vdW-DF2 relaxation of a slab, 6 runs (84 to 88 atoms): 22 to 172 s each on 16 vCPUs (AMD EPYC, Intel Xeon).", "rev-vdW-DF2 single point on a slab, with a search for lower electronic states, 4 runs (84 to 88 atoms): 16 to 454 s each on 16 vCPUs (AMD EPYC, Intel Xeon).", "r²SCAN+rVV10 single point on a slab, with a search for lower electronic states, 2 runs (84 to 88 atoms): 87 to 217 s each on 16 vCPUs (AMD EPYC).", "optB88-vdW single point on a slab, with a search for lower electronic states, 2 runs (84 to 88 atoms): 23 to 40 s each on 16 vCPUs (AMD EPYC).", "RPBE single point on a slab, with a search for lower electronic states, 2 runs (84 to 88 atoms): 21 to 25 s each on 16 vCPUs (AMD EPYC).", "rev-vdW-DF2 force constants of an adsorbate by finite differences in the DFT code (88 atoms): 438 s on 16 vCPUs (AMD EPYC)."]}